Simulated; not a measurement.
{"formula": "Ca3Hf2ZrN6", "space_group": "C2/m", "property": "band gap under pressure", "method": {"name": "r²SCAN, from cells of slightly less and more volume with the shape and atoms relaxed, at 0 K", "program": "dft", "known_error": "In our tests of r²SCAN on nine mostly stiff crystals without moments, the gap's dE/d ln V was on average 1.0 eV from the measured one and its dE/dP 7 meV per GPa, though a soft crystal's error per GPa can be many times that."}, "notes": ["The slopes leave out spin–orbit coupling, which can change them."], "values": {"gap_slope_with_pressure_meV_per_GPa": -9.7, "gap_slope_with_log_volume_eV": 1.74, "least_direct_gap_slope_with_log_volume_eV": 2.23, "hydrostatic_bulk_modulus_GPa": 179}, "structure": {"cell": {"a": 5.697, "b": 9.867, "c": 5.901, "beta": 108.77}, "sites": [["Ca", "2a", 0, 0, 0], ["Ca", "4g", 0, 0.3333, 0], ["Hf", "4h", 0, 0.1667, 0.5], ["Zr", "2d", 0, 0.5, 0.5], ["N", "4i", 0.2357, 0, 0.7136], ["N", "8j", 0.2389, 0.3322, 0.7136]], "relaxed_in": "r²SCAN", "starting_structure": "a calculated one from the Alexandria database"}, "ground_state": {"method": "r²SCAN", "program": "dft", "energy_above_hull_meV_per_atom": 1, "band_gap_eV": 0.85, "band_gap_with_spin_orbit_eV": 0.82, "magnetic_order": "none"}, "notes_on_the_results": {"notes": ["With 2% less and more volume (steps of 0.02 in ln V), and the shape and atoms relaxed, the pressure changes by +3.73 and −3.43 GPa, which is a bulk modulus of 179 GPa. Each 1% of volume changes a by 0.32%, b by 0.32% and c by 0.36%, and the angles too.", "The r²SCAN gap changes by −36 meV when squeezed and by +34 meV when stretched, so dE/d ln V is 1.74 eV and dE/dP is −9.7 meV per GPa.", "The least direct gap changes by −47 meV when squeezed and by +42 meV when stretched, so its dE/d ln V is 2.23 eV and its dE/dP is −12.5 meV per GPa.", "The remaining notes are on the crystal's structure and ground state.", "At its size, the gap in r²SCAN is typically 20 to 40% too narrow, by our tests, and can be under half the real one."]}, "run_times": {"this_property": ["r²SCAN relaxation in a fixed cell, 7 runs (12 atoms, 256 k-points): from 13 s (2 steps) to 39 s (3 steps) on 16 vCPUs (AMD EPYC), summing to 2.6 min.", "r²SCAN single point with band energies, 3 runs (12 atoms, 160 k-points, bands at 75 k-points): 10 to 15 s each on 16 vCPUs (AMD EPYC), summing to 36 s.", "Together these used 52 vCPU-minutes."]}}